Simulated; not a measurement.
{"formula": "CeRu2Si2", "space_group": "I4/mmm", "property": "relaxed structure and ground state", "method": {"name": "RPBE", "program": "dft", "in_general": "The crystal is relaxed with density functional theory in a plane-wave PAW code, using RPBE, a GGA functional, with spin. DFT starts from a learned potential's guess (PET-MAD or PET-OMat) where that lies near the starting structure, and from the starting structure too where the guess goes far. A few collinear magnetic orders are tried wherever a moment survives, and the relaxation keeps the starting symmetry unless such an order lowers it. All this is at 0 K, for perfectly ordered crystals, without zero-point energy, spin–orbit coupling, a Hubbard U or long-range dispersion forces."}, "notes": ["Ce's 4f electrons are in the valence. Functionals often place such levels poorly, and we haven't tested RPBE on them."], "caution": "Some of these results are doubtful; see the notes after them.", "structure": {"cell": {"a": 4.221, "c": 9.774}, "sites": [["Ce", "2a", 0, 0, 0], ["Ru", "4d", 0, 0.5, 0.25], ["Si", "4e", 0, 0, 0.3675]], "relaxed_in": "RPBE", "starting_structure": "a measured one from the Crystallography Open Database", "before_relaxation": {"space_group": "I4/mmm", "cell": {"a": 4.185, "c": 9.794}, "sites": [["Ce", "2a", 0, 0, 0], ["Ru", "4d", 0, 0.5, 0.25], ["Si", "4e", 0, 0, 0.3684]]}}, "values": {"volume_Å3_per_atom": 17.42, "density_g_per_cm3": 7.6, "formation_energy_eV_per_atom": -0.864, "band_gap_eV": 0.0, "magnetic_order": "antiferromagnetic", "net_spin_moment_μB_per_formula_unit": 0.0, "largest_atomic_spin_moment_μB": 0.51}, "measured": ["Measured at an unlisted temperature: a = 4.185 Å and c = 9.794 Å (Lejay et al., Journal of Crystal Growth 130, 238, 1993; COD 1527725). The relaxed volume is 1.5% larger. In the measured cell, the relaxed fractional coordinates put every atom within 0.01 Å of its measured place."], "notes_on_the_results": {"notes": ["Relaxed CeRu₂Si₂: space group I4/mmm, 5 atoms in the primitive cell, 17.42 Å³ per atom, 7.60 g/cm³", "Neighbours: Ce has 8 Ru at 3.23 Å and 8 Si at 3.25 Å [2 more Si at 3.59 Å]. Ru has 4 Si at 2.40 Å, 4 Ru at 2.98 Å and 4 Ce at 3.23 Å. Si has 4 Ru at 2.40 Å, 1 Si at 2.59 Å and 4 Ce at 3.25 Å [1 more Ce at 3.59 Å].", "Formation energy: −0.864 eV per atom, from fcc Ce (space group Fm-3m), hcp Ru (space group P6_3/mmc) and Si (space group Fd-3m).", "Magnetism: undecided, since the lowest states are too close to rank with confidence. One has a net moment of 0.7 μB per formula unit, and the results here are for another, which is antiferromagnetic, with no net moment. Spins are parallel out to 4.22 Å, and opposed in all of the Ce–Ce pairs at 5.73 Å and in none at 5.97 Å. The spins form alternating (001) layers, 4.9 Å apart. The moments within atomic spheres, whose radii are about 0.4 of each atom's shortest bond and so grow with it, are Ce ±0.51 μB.", "This is the lowest state found from five collinear starts. On the structure relaxed from parallel spins, rougher runs with fewer k-points give the states these energies in meV per Ce, by the share of Ce–Ce pairs that are opposed: this order (none at 4.22 Å and all at 5.73 Å), −2.1; parallel, 0; all at 4.22 Å and half at 5.73 Å, +3.6; half at 4.22 Å and half at 5.73 Å, +6.5. With the full k-points, and relaxed only where that promised a gain, this state lies 2.1 meV per Ce below parallel spins. Relaxing this order promised next to no gain, so its structure is the one to which the parallel start relaxed. The list leaves out the state without moments, which lies at +11.7.", "Band gap (RPBE): none, so it is a metal. The density of states at the Fermi level, averaged over about 0.1 eV, is 1.03 per eV per atom."]}, "run_times": {"this_calculation": ["RPBE single point, 23 runs: from 2 s (5 atoms, 400 k-points, light settings) to 53 s (10 atoms, 576 k-points, spin-polarised) on 4 vCPUs, summing to 6.2 min.", "RPBE relaxation, 2 runs (5 atoms, 512 k-points, spin-polarised, 6 steps): 37 to 44 s each on 4 vCPUs (AMD EPYC).", "RPBE single point with band energies (10 atoms, 576 k-points, bands at 144 k-points, spin-polarised): 19 s on 16 vCPUs (AMD EPYC).", "Together these used 35 vCPU-minutes."]}}